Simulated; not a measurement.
{"step": "CCHCHCHC* → CHCHCHC* + C*", "face": "NiSi(010)", "about": "Part of a network of reactions for the thermal atomic layer deposition of NiSi on itself. The slab was cut from the crystal at rev-vdW-DF2's lattice (a = 5.156, b = 3.364, c = 5.600 Å), and is 6.7 Å thick, with its lowest 40% of atoms held and Ni and Si outermost. In rev-vdW-DF2 its surface energy is 16% above that of the lowest face that was tried, (111), at chemical potentials midway between those of the film's equilibria with its two neighbouring solids. In rev-vdW-DF2's tests of this slab with Cl, CO and an adatom, a finer k-mesh than the energies' moved an energy of adsorption by up to 0.01 eV (0.9%), a wider cell (where the site was the same) by 0.05 eV (3.9%), and more held layers by 0.03 eV (2.3%), where the percentages are of those energies' mean size. Large adsorbates in the wide cell also shift the top atoms sideways, by up to 0.5 Å, which those tests don't cover. ", "method": "Plane-wave PAW DFT in our DFT code. rev-vdW-DF2 made the structures and vibrations, from starts that learned potentials proposed, and r²SCAN+rVV10, optB88-vdW and RPBE are single points on those structures. optB88-vdW is close kin to rev-vdW-DF2, so their agreement shows little, and RPBE has no dispersion, so it binds large fragments too weakly. A star marks what is adsorbed. Each fragment is alone in its cell on a clean face, where a film that grows is crowded and rough. Energies are electronic, with no zero-point energy unless they say so. The slab is Ni40Si40, with its lowest 32 atoms held, in a cell of 1.16 nm² by 22.5 Å, with a dipole correction. Its k-mesh is 2×2 shifted for structures and 3×3 shifted for energies, which are extrapolated from a Gaussian smearing of 0.2 eV. Each energy had a search for lower electronic states. rev-vdW-DF2's also tested for a magnet, and the other methods have spin only where it found one. Wavenumbers are with the slab held still, so by the reduced mass the stretch of a bond to one of its atoms is too low, by up to about half where that atom is much the lighter. Reactants and products are each at their lowest found, and apart, from runs that aren't among those timed here. Atoms count as bonded within 1.22 times the sum of their covalent radii plus 0.1 Å, and hollows of different stacking aren't told apart.", "search": "The learned potential PET-MAD began 18 scans and 40 guesses with the bonds half made, and refined the lowest, which it also tried at 24 other places. Another learned potential climbed from 32 copies of the lowest tops. DFT tried 2 of the lowest paths, and a lower one may exist. Moves between sites and conformers are taken to be faster than the step. One calculator jumped between all these structures, which is the likely cause of any warning on its trajectory's energy.", "known_errors": ["Against 15 barriers of small molecules on Ru, Rh, Ir and NiAl, derived from measurements (three are those of functionals that match molecular beams, one of them RPBE), the mean absolute error was 0.41 eV (46% of the mean size) in rev-vdW-DF2, 0.50 (55%) in r²SCAN+rVV10, 0.35 (39%) in optB88-vdW and 0.16 (18%) in RPBE. On average rev-vdW-DF2 put the 7 from the gas 0.56 eV (77%) too low, the 5 splittings on the surface 0.29 eV (31%) too low and the 3 recombinations 0.28 eV (22%) too high. In rev-vdW-DF2, 29 differences between them of over 0.2 eV (0.87 on average) were 58% off, and 86% had the right sign. So rev-vdW-DF2 missed our pass mark (0.2 eV and 25%, with differences under 50% off and 85% right in sign). RPBE met it. Trends between faces are barely tested. No measured case had a halogen, a precursor or a large ligand, or was on Mo or a silicide.", "A random 162 steps were searched again on PET-MAD alone, about three times as hard and from another seed. In rev-vdW-DF2 its top was over 0.1 eV lower (about 14% of a typical barrier) in 24, and that much higher in 11. Only 10 of the lower ones were converged saddles that lead to the products, and those were at most 0.5 eV lower.", "As a test of the program alone, VASP made r²SCAN+rVV10 single points on the same structures for 1099 steps of smaller fragments without spin. Its barriers differed from our DFT code's by a mean 0.004 eV (0.6% of their mean size), and by at most 0.03."], "outcome": "The top is a saddle that was converged on DFT's forces, with a negative curvature along its mode. DFT relaxations from its two sides gave the structures before and after it. Those could stop at 0.05 eV/Å, so either may be a shelf and no true minimum.", "top_above_the_reactants_eV": {"rev-vdW-DF2": 1.56, "r²SCAN+rVV10": 1.54, "optB88-vdW": 1.53, "RPBE": 1.52, "range": "0.04 eV, 3% of their mean size (0.03 eV without RPBE)"}, "reaction_energy_eV": {"rev-vdW-DF2": -0.26, "r²SCAN+rVV10": -0.48, "optB88-vdW": -0.27, "RPBE": -0.2, "range": "0.28 eV, 93% of their mean size (0.22 eV without RPBE)", "signs": "agree"}, "rates": {"about": "By transition-state theory, at kT/h over the highest in free energy of the top and the two sides, with no tunnelling, diffusion or count of equivalent paths. Where two fragments meet, a constant is per site, and is to be multiplied by both coverages. The adsorbate's atoms vibrate harmonically on a rigid slab, with imaginary modes and those under 50 cm⁻¹ raised to that, which understates the entropy of what is loosely bound.", "°C": [200, 300, 400], "forward": {"rev-vdW-DF2_zero_point_change_to_the_top_eV": -0.09, "rev-vdW-DF2_prefactor_over_the_top_at_300_°C_per_s": "1.3e+13", "log10_rate_constant_per_s": {"rev-vdW-DF2": [-2.7, 0.1, 2.1], "r²SCAN+rVV10": [-2.4, 0.4, 2.3], "optB88-vdW": [-2.3, 0.4, 2.4], "RPBE": [-2.2, 0.5, 2.5], "range": [0.5, 0.4, 0.4], "range_without_RPBE": [0.4, 0.3, 0.3]}}, "backward": {"rev-vdW-DF2_zero_point_change_to_the_top_eV": -0.04, "rev-vdW-DF2_prefactor_over_the_top_at_300_°C_per_s": "1.3e+13", "log10_rate_constant_per_s": {"rev-vdW-DF2": [-5.9, -2.6, -0.2], "r²SCAN+rVV10": [-7.9, -4.2, -1.6], "optB88-vdW": [-5.6, -2.3, 0.0], "RPBE": [-4.8, -1.6, 0.6], "range": [3.1, 2.6, 2.2], "range_without_RPBE": [2.3, 1.9, 1.6]}}}, "in_rev-vdW-DF2": {"apart": {"CCHCHCHC*": "C to 2 Ni and 1 Si; C to 1 Ni (×3); C to 2 Si", "C*": "C to 2 Ni and 2 Si", "CHCHCHC*": "C to 2 Si; C to 1 Ni (×2); C to 1 Ni and 1 Si"}, "along_the_path": {"before": {"eV_against_the_top_on_the_structures_mesh": -1.35, "parting_C1–C2_Å": 1.45, "bonded": "C to 2 Ni and 2 Si; C to 1 Si; C to 1 Ni; C to 1 Ni and 2 Si"}, "top": {"eV_against_the_top_on_the_structures_mesh": 0.0, "parting_C1–C2_Å": 2.21, "bonded": "C to 2 Ni and 2 Si; C to 1 Si; C to 1 Ni; C to 1 Ni and 2 Si"}, "after": {"eV_against_the_top_on_the_structures_mesh": -0.43, "parting_C1–C2_Å": 2.93, "bonded": "C to 2 Ni and 2 Si; C to 1 Si; C to 1 Ni; C to 1 Ni and 2 Si"}}, "at_the_top": {"bonds_to_the_slab_Å": {"C1–Si(s)": [1.85, 1.89], "C1–Ni(s)": [1.9, 2.08], "C2–Si(s)": [1.92], "C6–Ni(s)": [2.29], "C8–Si(s)": [1.87, 1.89], "C8–Ni(s)": [2.15]}, "own_bonds_Å": {"C2–H3": 1.1, "C2–C4": 1.38, "C4–H5": 1.1, "C4–C6": 1.43, "C6–H7": 1.1, "C6–C8": 1.43}, "bader_charge_e": -3.6, "bader_charges_e": {"C1": -1.68, "C2": -0.56, "H3": 0.06, "C4": -0.01, "H5": 0.04, "C6": -0.07, "H7": 0.04, "C8": -1.42}, "work_function_eV": {"clean": 5.01, "with_it": 4.53}, "d_band_centre_of_the_bonded_atoms_when_clean_eV": -1.94, "largest_move_of_a_slab_atom_Å": 0.29, "wavenumbers_cm-1": "258i 168 206 282 354 373 388 487 505 632 665 691 796 836 877 964 1121 1203 1252 1365 1442 2997 3014 3027", "structure_Å": "C1 0.00 0.00 0.40; C2 1.43 0.26 2.07; H3 1.06 1.05 2.75; C4 1.81 -0.93 2.63; H5 1.97 -0.92 3.72; C6 2.01 -2.21 2.02; H7 2.61 -2.92 2.61; C8 1.19 -2.77 0.99; Ni(s) 0.36 -0.10 -1.65; Si(s) 1.67 0.87 0.27; Si(s) -0.26 -1.82 0.22; Ni(s) -1.86 0.09 0.02; Ni(s) 3.07 -2.45 0.01; Si(s) 1.63 -4.33 0.07"}}, "notes_on_the_results": {"doubts": ["CCHCHCHC* moves an atom of the slab by 1.0 Å, so it doesn't simply lie on the face as that was cut.", "CHCHCHC* moves an atom of the slab by 1.03 Å, so it doesn't simply lie on the face as that was cut."]}, "run_times": ["a search for a fragment's poses with the learned potential PET-MAD (88 atoms): 735 s on 16 vCPUs (AMD EPYC).", "a search for a step's saddles with the learned potential PET-MAD (88 atoms): 1,408 s on 16 vCPUs (AMD EPYC).", "rev-vdW-DF2 search for a saddle and its ends in our DFT code, with the learned potential PET-MAD choosing the steps (88 atoms): 614 s on 16 vCPUs (AMD EPYC).", "rev-vdW-DF2 relaxation of a slab in our DFT code (80 atoms): 40 s on 16 vCPUs (Intel Xeon).", "rev-vdW-DF2 single point on a slab in our DFT code, with a search for lower electronic states, 3 runs (80 to 88 atoms): 25 to 306 s each on 16 vCPUs (AMD EPYC, Intel Xeon).", "r²SCAN+rVV10 single point on a slab in our DFT code, with a search for lower electronic states, 2 runs (80 to 88 atoms): 243 to 278 s each on 16 vCPUs (Intel Xeon).", "optB88-vdW single point on a slab in our DFT code, with a search for lower electronic states, 2 runs (80 to 88 atoms): 48 to 60 s each on 16 vCPUs (AMD EPYC, Intel Xeon).", "RPBE single point on a slab in our DFT code, with a search for lower electronic states, 2 runs (80 to 88 atoms): 28 to 54 s each on 16 vCPUs (AMD EPYC).", "searches for saddles and their ends with a learned potential, and not DFT (88 atoms): 10 s on one shared H100.", "rev-vdW-DF2 force constants of an adsorbate by finite differences in our DFT code, 2 runs (88 atoms): 433 to 1,101 s each on 16 vCPUs (AMD EPYC, Intel Xeon)."]}